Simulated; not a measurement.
{"series": "Co adatoms on Mo(110), under strain", "what_changes": "the biaxial strain", "about": "These values are gathered from the members' own records, and the series may have further members that aren't given here. A pair of members is compared in the methods that have both. The methods disagree on it if two put it in opposite orders, each by more than any stated margin, and it's otherwise too close to tell if one is within that margin. Signs are counted likewise. A percentage is null where the mean size is within the margin. Agreement between methods doesn't show that they're right.", "quantities": [{"quantity": "barrier for hopping, in the easiest direction, in eV", "methods_and_checks": [{"for": ["3% of biaxial compression", "1.5% of biaxial compression", "1.5% of biaxial tension", "3% of biaxial tension"], "about": "Plane-wave PAW in the DFT code. Sites and paths were searched on a learned potential that was corrected to each member's first method, and were converged in every semilocal one, while any hybrid's values are single points. A barrier for hopping is the highest saddle on the lowest route that was found from the adatom's lowest site to a copy of it, less that site's energy. On flat faces, mostly of metals, r²SCAN+rVV10's barriers have a median error of 26% against 87 measurements, which misses our mark of 20%. No strained, capped, alloyed or partly covered metal was among them."}, {"for": ["no strain"], "about": "Plane-wave PAW in the DFT code. Sites and paths were searched on a learned potential that was corrected to each member's first method, and were converged in every semilocal one, while any hybrid's values are single points. A barrier for hopping is the highest saddle on the lowest route that was found from the adatom's lowest site to a copy of it, less that site's energy. On flat faces, mostly of metals, r²SCAN+rVV10's barriers have a median error of 26% against 87 measurements, which misses our mark of 20%."}], "members": [{"member": "3% of biaxial compression", "note": "Its own record lists a doubt.", "r²SCAN+rVV10": 0.364, "PBEsol": 0.559, "RPBE": 0.453}, {"member": "1.5% of biaxial compression", "note": "Its own record lists a doubt.", "r²SCAN+rVV10": 0.371, "PBEsol": 0.55, "RPBE": 0.447}, {"member": "no strain", "note": "Its own record lists a doubt.", "r²SCAN+rVV10": 0.387, "PBEsol": 0.538, "RPBE": 0.442}, {"member": "1.5% of biaxial tension", "note": "Its own record lists a doubt.", "r²SCAN+rVV10": 0.404, "PBEsol": 0.525, "RPBE": 0.438}, {"member": "3% of biaxial tension", "note": "Its own record lists a doubt.", "r²SCAN+rVV10": 0.416, "PBEsol": 0.514, "RPBE": 0.431}], "agreement": {"margin": 0.02, "all methods": {"on_each_member's_sign": {"agree": 5, "disagree": 0}, "on_each_pair's_order": {"agree": 0, "disagree": 6, "too_close_to_tell": 4}}, "PBEsol against r²SCAN+rVV10": {"on_each_member's_sign": {"agree": 5, "disagree": 0}, "on_each_pair's_order": {"agree": 0, "disagree": 6, "too_close_to_tell": 4}, "mean_difference": 0.149, "mean_absolute_difference_as_percent_of_the_mean_size": 38.3, "mean_absolute_difference_in_changes_between_members_as_percent_of_their_mean_size": 183.9}, "RPBE against r²SCAN+rVV10": {"on_each_member's_sign": {"agree": 5, "disagree": 0}, "on_each_pair's_order": {"agree": 0, "disagree": 1, "too_close_to_tell": 9}, "mean_difference": 0.0538, "mean_absolute_difference_as_percent_of_the_mean_size": 13.9, "mean_absolute_difference_in_changes_between_members_as_percent_of_their_mean_size": 138.7}}}, {"quantity": "adsorption energy, in eV", "methods_and_checks": ["Plane-wave PAW in the DFT code. Sites and paths were searched on a learned potential that was corrected to each member's first method, and were converged in every semilocal one, while any hybrid's values are single points. An adsorption energy is from the clean slab and the free atom, and is negative where the atom binds. Against 26 measured adsorption energies of metal atoms, nearly all on metals, r²SCAN+rVV10's median error is 26% (0.53 eV; always guessing the measured median gives 15%), and it binds too strongly in 21. That misses our mark of 10%."], "members": [{"member": "3% of biaxial compression", "note": "Its own record lists a doubt.", "r²SCAN+rVV10": -4.2, "PBEsol": -5.234, "RPBE": -3.944}, {"member": "1.5% of biaxial compression", "note": "Its own record lists a doubt.", "r²SCAN+rVV10": -4.217, "PBEsol": -5.233, "RPBE": -3.943}, {"member": "no strain", "note": "Its own record lists a doubt.", "r²SCAN+rVV10": -4.222, "PBEsol": -5.231, "RPBE": -3.942}, {"member": "1.5% of biaxial tension", "note": "Its own record lists a doubt.", "r²SCAN+rVV10": -4.244, "PBEsol": -5.244, "RPBE": -3.958}, {"member": "3% of biaxial tension", "note": "Its own record lists a doubt.", "r²SCAN+rVV10": -4.267, "PBEsol": -5.259, "RPBE": -3.97}], "agreement": {"margin": 0.02, "all methods": {"on_each_member's_sign": {"agree": 5, "disagree": 0}, "on_each_pair's_order": {"agree": 3, "disagree": 0, "too_close_to_tell": 7}}, "PBEsol against r²SCAN+rVV10": {"on_each_member's_sign": {"agree": 5, "disagree": 0}, "on_each_pair's_order": {"agree": 3, "disagree": 0, "too_close_to_tell": 7}, "mean_difference": -1.01, "mean_absolute_difference_as_percent_of_the_mean_size": 23.9, "mean_absolute_difference_in_changes_between_members_as_percent_of_their_mean_size": 62.1}, "RPBE against r²SCAN+rVV10": {"on_each_member's_sign": {"agree": 5, "disagree": 0}, "on_each_pair's_order": {"agree": 3, "disagree": 0, "too_close_to_tell": 7}, "mean_difference": 0.279, "mean_absolute_difference_as_percent_of_the_mean_size": 6.6, "mean_absolute_difference_in_changes_between_members_as_percent_of_their_mean_size": 58.4}}}]}